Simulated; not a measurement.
{"material": "amorphous Hf₄₂Zr₃₉Al₁₉ oxide", "family": "amorphous high-κ oxides", "design": {"base": "Hf", "second": "Al", "second_percent": 19, "third": "Zr", "third_percent": 39, "fourth": null, "fourth_percent": 0, "nitrogen": 0}, "nominal_atomic_percent": {"Al": 6.54, "Hf": 14.46, "O": 65.58, "Zr": 13.43}, "method": "The learned potential PET-MAD-S 1.6 cooled 6 melts of about 98 atoms (starting temperature 4200 to 4300 K) at 93 to 280 K/ps, with its pressure corrected to DFT's, to 45% of their starting temperature, and then to 300 K in a few ps. r²SCAN+rVV10 then relaxed each glass's atoms and volume at 0 K. Springs kept the hot anions from pairing. So fast a quench leaves more disorder than a real glass has, and the composition may really crystallise or unmix. VASP then calculated the cells in r²SCAN+rVV10 at one k-point, without spin. A cell counts as relaxed if no force is over 0.15 eV/Å. A learned potential proposes how the ions follow a strain or a field, and directions in which it slides are pinned. That can leave one cell's modulus a fifth too high. The moduli are Voigt's averages, an upper bound. Neighbours are counted within 1.32 times the cation's usual distance to its three nearest anions, and their means are over the cations. The mean bond length averages each kind of bond's median. The formation energy is from the elements' crystals and molecules, whose runs had their own cutoff and k-meshes, with no correction. The electrons' responses are plain r²SCAN's. The spectrum is of independent electrons on a finer mesh, with the empty bands raised by HSE06's shift. Tauc's line is fitted where α is 30,000 to 200,000 per cm, and no gap is given where it ends well below the cells' lowest transitions. The index is at 633 nm, from ε∞ in a finite field, with that spectrum's dispersion.", "check_against_measurements": {"summary": "Against measurements on dense films and bulk glasses of oxides and oxynitrides, this method's mean error, and its root-mean-square error in a change, were: density 1% low and 5% (45 cases); Young's modulus 18% low and 21% (29 cases); index 1% high and 3% (34 cases); dielectric constant κ 3% low and 37% (76 cases); Tauc gap 13% low and 23% (31 cases, and 1 with no value). Over amorphous materials of all sorts, they were 1% high and 2% for 50 bond lengths, and 1% high and 13% for 53 coordination numbers. No formation energy or thermal conductivity was compared.", "properties": {"density": {"bar": "met", "least_change_taken_as_resolved": "12%"}, "Young's modulus": {"bar": "missed, with an error in a change of 21% (23% among films), against a bar of 11% and 64% for predicting no change", "least_change_taken_as_resolved": "26%"}, "refractive index": {"bar": "missed, with an error in a change of 4.1% among films, against a bar of 3.5% and 19% for predicting no change", "least_change_taken_as_resolved": "7%"}, "dielectric constant κ": {"bar": "missed, with an error in a change of 37% (45% among films), against a bar of 15% and 90% for predicting no change", "least_change_taken_as_resolved": "57%"}, "Tauc gap": {"bar": "missed, with an error in a change of 23%, against a bar of 9% and 39% for predicting no change", "least_change_taken_as_resolved": "26%"}, "mean bond length": {"bar": "missed, with an error in a change of 2.7% among films, against a bar of 2% and 22% for predicting no change", "least_change_taken_as_resolved": "4%"}, "mean coordination number": {"bar": "missed, with an error in a change of 13% (15% among films), against a bar of 10% and 69% for predicting no change", "least_change_taken_as_resolved": "17%"}}}, "known_limit": "In the comparison with measurements, five of nine films with much La or Zr had a calculated κ of 1.6 to 1.8 times the measured one, though two of LaLuO₃ had a third too little. So a rise in κ that comes from adding either may not be real.", "density_g_per_cm3": {"mean": 6.944, "standard_error": 0.095, "cells": 6}, "youngs_modulus_gpa": {"mean": 143.174, "standard_error": 6.495, "cells": 5}, "refractive_index": {"mean": 2.084, "standard_error": 0.018, "cells": 4}, "static_dielectric_constant": {"mean": 20.711, "standard_error": 1.306, "cells": 4}, "tauc_gap_ev": {"mean": 5.287, "standard_error": 0.062, "cells": 4}, "mean_coordination": {"mean": 6.074, "standard_error": 0.089, "cells": 6}, "mean_bond_length_angstrom": {"mean": 2.067, "standard_error": 0.004, "cells": 6}, "formation_energy_ev_per_atom": {"mean": -3.606, "standard_error": 0.012, "cells": 6}, "reuss_lower_bound_on_youngs_modulus_gpa": 128.553, "neighbours": {"Al": {"O": {"number": 4.816, "median_distance_angstrom": 1.827}}, "Hf": {"O": {"number": 6.365, "median_distance_angstrom": 2.099}}, "O": {"Al": {"number": 0.475, "median_distance_angstrom": 1.827}, "Hf": {"number": 1.405, "median_distance_angstrom": 2.099}, "Zr": {"number": 1.306, "median_distance_angstrom": 2.119}}, "Zr": {"O": {"number": 6.367, "median_distance_angstrom": 2.119}}}, "spectrum": {"note": "Near and below the gap it includes the defect states that so fast a quench leaves.", "photon_energy_ev": [4.3, 4.8, 5.3, 5.8, 6.3, 6.8, 7.3, 7.8, 8.3], "epsilon_2": [0.0, 0.0, 0.024, 0.402, 1.396, 2.732, 4.045, 4.876, 5.238]}, "notes_on_the_results": {"remarks": ["1 of the 6 melts showed Bragg peaks at first, and ended amorphous only when cooled again, faster.", "Cell 3 gave no elastic constants. They came out unstable, which this method's noise can cause.", "HSE06's highest filled and lowest empty levels at Γ, which may be a defect's, lie 5.20, 4.95, 5.39, 5.07 eV apart in the cells. It puts the six levels on each side of the gap 1.15 eV further apart, on average, than r²SCAN does.", "Tauc's line is fitted to the cells' mean r²SCAN spectrum of independent electrons, raised by that much, where α is 30,000 to 200,000 cm⁻¹. α first reaches 10,000 cm⁻¹ at 5.50 eV and 100,000 cm⁻¹ at 6.10 eV.", "The cells' own indices are 2.055, 2.136, 2.075, 2.070, and those cells' mean density is 6.980 g/cm³."]}, "run_times": ["melt and quench on the learned potential PET-MAD-S 1.6 (with VASP's single points, to correct its pressure), 6 runs (96 to 102 atoms): 10,395 to 15,599 s each on 4 vCPUs (AMD EPYC).", "r²SCAN+rVV10 relaxation in VASP, 6 runs (96 to 102 atoms): 189 to 1,071 s each on 16 vCPUs (AMD EPYC, Intel Xeon).", "r²SCAN response to a field in VASP, 4 runs (96 to 101 atoms): 1,032 to 1,903 s each on 16 vCPUs (AMD EPYC, Intel Xeon).", "r²SCAN+rVV10 force constants in VASP, 4 runs (96 to 101 atoms): 562 to 806 s each on 16 vCPUs (AMD EPYC, Intel Xeon).", "r²SCAN+rVV10 elastic constants in VASP, 5 runs (96 to 102 atoms): 687 to 1,402 s each on 16 vCPUs (AMD EPYC, Intel Xeon).", "HSE06 levels in VASP, 4 runs (96 to 101 atoms): 152 to 308 s each on 16 vCPUs (AMD EPYC, Intel Xeon).", "r²SCAN optical spectrum in VASP, 4 runs (96 to 101 atoms): 414 to 684 s each on 16 vCPUs (AMD EPYC, Intel Xeon).", "r²SCAN+rVV10 elastic constants in VASP, with no result: 1,308 s on 16 vCPUs (AMD EPYC)."]}